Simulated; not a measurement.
{"formula": "CaY2F8", "space_group": "Cm", "property": "refractive index and optical absorption", "method": {"name": "r²SCAN by independent particles, moved to HSE06's gap, without excitons, local fields, phonons or spin–orbit coupling", "program": "dft", "known_error": "In our tests on 54 crystals with direct gaps over 1.2 eV, it missed the refractive index measured below the gap by 3% on average, while Abbe numbers were about a quarter too high, and absorption near the edge was often only half the measured."}, "notes": ["The onsets rest on HSE06's gap, which is too narrow in such halides, and leave out excitons, which lower a real edge and so take back part of that error. In our tests on five, that gap lay from 1.5 eV under the measured edge of absorption to 0.3 above it.", "The remaining notes are on the crystal's structure and ground state.", "The gap of a halide in r²SCAN is typically 25 to 35% too narrow, by our tests."], "structure": {"cell": {"a": 6.845, "b": 10.056, "c": 4.247, "beta": 104.97}, "sites": [["Ca", "2a", 0, 0, 0], ["Y", "4b", 0.0122, 0.3195, 0.3708], ["F", "2a", 0.3835, 0, 0.0709], ["F", "2a", 0.648, 0, 0.6708], ["F", "4b", 0.0028, 0.2348, 0.8625], ["F", "4b", 0.2014, 0.1335, 0.4299], ["F", "4b", 0.3135, 0.3654, 0.2704]], "relaxed_in": "r²SCAN", "starting_structure": "a calculated one from the Alexandria database"}, "values": {"refractive_index_at_long_wavelengths": 1.52, "electronic_permittivity": 2.32, "refractive_index_at_589_nm": 1.53, "refractive_index_at_589_nm_by_polarisation": {"at 28° from c": 1.51, "at 13° from a": 1.53, "along b": 1.55}, "birefringence_at_long_wavelengths": 0.038, "birefringence_at_589_nm": 0.04, "abbe_number": 100, "onset_of_direct_absorption_at_1_per_μm_eV": 9.48, "onset_above_band_gap_eV": 0.12, "onset_of_direct_absorption_at_10_per_μm_eV": 10.45, "direct_absorption_at_589_nm_per_μm": 0, "efficiency_of_an_ideal_solar_cell_0.5_μm_thick_by_direct_absorption_percent": 0.0}, "ground_state": {"method": "r²SCAN", "program": "dft", "energy_above_hull_meV_per_atom": 51, "magnetic_order": "none"}, "notes_on_the_results": {"notes": ["Every transition is moved up by 1.49 eV, which makes the least direct gap 9.41 eV, as in HSE06. The band gap in HSE06 is 9.36 eV, and without phonons nothing is absorbed between the two.", "The transition across r²SCAN's least direct gap, at Γ, is weak: its Kane energy 2|p|²/m is 0.88 eV, as a mean over polarisations. The first transition at that point whose mean Kane energy is 1 eV or more lies 0.17 eV higher.", "Some polarisation reaches 1 per μm at 9.41 eV, and at 9.60 eV all of them do, a spread of 0.18 eV. The first polarisation lies at 20° from c and the last at 43° from a, 82° apart.", "Up to 16 eV, the mean ε₂, smoothed by 0.1 eV, has a peak of 4.7 at 12.8 eV."]}, "run_times": {"this_property": ["HSE06 single point with band energies (11 atoms, 36 k-points, bands at 6 k-points): 12 s on 16 vCPUs (AMD EPYC).", "r²SCAN single point with independent-particle optics (11 atoms, 128 k-points, 98 bands, k·p interpolation between the k-points): 54 s on 4 vCPUs (AMD EPYC).", "r²SCAN single point with independent-particle optics (11 atoms, 128 k-points, 1 k-point for the optics, 41 empty bands): 27 s on 4 vCPUs (AMD EPYC).", "Together these used 8.6 vCPU-minutes."]}}